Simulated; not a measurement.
{"material": "amorphous Si₄₅Te₅₅", "nominal_atomic_percent": {"Si": 45.0, "Te": 55.0}, "how_its_cells_were_made": "A learned potential (a NEP) cooled 6 melts of about 100 atoms (starting temperature 1200 K) at 0.7 K/ps, under 0.3 GPa, and another, PET-MAD, annealed them. VASP, in r²SCAN+rVV10 without spin, then relaxed each glass's atoms and volume at 0 K. The melts were cooled under a load, which was chosen to bring six trial glasses near their measured densities. So fast a quench leaves more disorder than a real glass has, and the composition may really crystallise or unmix.", "cell": "Number 6 of 6. One cell's values scatter about the glass's.", "atoms_in_the_cell": {"Si": 45, "Te": 55}, "structure": {"method": "A learned potential's quench, last relaxed in r²SCAN+rVV10 by our DFT code.", "cubic_cell_side_angstrom": 15.003, "positions_angstrom": {"Si": [[13.57, 0.23, 4.47], [8.59, 14.72, 7.38], [10.47, 11.81, 9.37], [4.19, 9.89, 6.95], [6.17, 8.72, 13.79], [10.51, 5.75, 9.8], [11.18, 14.95, 4.64], [3.57, 11.34, 14.03], [12.18, 14.9, 1.2], [4.57, 14.94, 14.56], [4.91, 1.41, 6.34], [10.25, 0.2, 2.44], [13.06, 5.71, 6.57], [9.03, 9.34, 10.97], [5.82, 1.76, 13.83], [1.54, 6.26, 5.65], [3.33, 9.03, 0.98], [2.64, 3.28, 12.11], [4.83, 5.1, 14.17], [1.32, 12.05, 13.94], [11.45, 7.18, 12.95], [10.37, 11.94, 2.71], [9.99, 4.03, 13.07], [4.18, 7.58, 7.66], [4.18, 8.17, 4.16], [3.2, 4.62, 5.4], [9.8, 2.03, 14.3], [9.57, 7.06, 11.49], [6.94, 9.95, 11.93], [10.46, 12.74, 4.91], [3.81, 8.92, 13.7], [4.97, 13.05, 13.23], [1.92, 8.45, 4.82], [2.28, 0.3, 14.14], [9.16, 8.62, 0.96], [6.8, 6.45, 14.12], [1.2, 14.43, 6.35], [4.86, 2.15, 2.76], [1.06, 8.61, 1.09], [8.15, 5.45, 12.48], [12.71, 6.51, 9.5], [2.93, 6.54, 13.83], [5.24, 9.66, 10.33], [1.96, 14.76, 11.87], [4.98, 3.47, 12.46]], "Te": [[0.01, 9.15, 3.29], [4.3, 14.25, 11.1], [8.37, 6.22, 1.13], [14.72, 1.5, 6.31], [13.8, 4.38, 8.6], [5.89, 7.35, 9.47], [0.89, 6.22, 0.37], [10.16, 1.45, 6.39], [12.69, 12.2, 8.19], [14.93, 9.96, 14.26], [11.28, 9.07, 14.65], [9.53, 2.51, 1.79], [9.21, 9.8, 8.49], [3.44, 3.18, 7.45], [11.92, 5.1, 14.26], [10.73, 3.37, 10.72], [11.88, 0.66, 13.81], [8.67, 13.39, 1.58], [14.51, 5.21, 4.6], [6.06, 3.41, 0.82], [5.21, 6.28, 5.61], [5.05, 14.77, 2.02], [0.31, 12.85, 11.75], [13.49, 7.75, 11.54], [2.74, 3.45, 3.21], [6.47, 0.82, 8.25], [7.99, 0.69, 13.17], [7.07, 9.99, 0.8], [10.74, 11.06, 11.78], [1.44, 13.29, 8.46], [6.53, 2.37, 4.63], [4.56, 7.07, 1.99], [0.92, 13.87, 0.67], [5.24, 11.46, 8.58], [2.91, 9.48, 11.25], [1.9, 6.53, 8.16], [3.82, 11.39, 1.61], [9.89, 9.51, 3.24], [5.68, 10.03, 4.9], [14.98, 13.14, 4.51], [11.83, 10.92, 5.94], [2.16, 5.69, 11.57], [7.34, 12.32, 12.69], [1.36, 1.79, 10.51], [9.13, 5.93, 7.68], [9.26, 14.0, 9.7], [8.08, 12.87, 5.77], [3.54, 14.63, 5.24], [13.8, 1.52, 2.29], [12.65, 12.41, 1.58], [6.81, 4.02, 10.82], [1.78, 10.4, 6.49], [13.13, 8.02, 7.54], [1.81, 2.75, 14.47], [10.82, 5.1, 5.62]]}}, "density": {"method": "The volume that VASP's r²SCAN+rVV10 gave after the learned potential's quench.", "known_error": "It was about 4% under the measured density in 32 chalcogenide glasses and films.", "g_per_cm3": 4.07}, "thermal_conductivity": {"method": "Calculated by the harmonic theory of Allen and Feldman, in r²SCAN+rVV10 without spin, by our plane-wave PAW DFT code. That relaxed the cell's atoms again at its volume, to 0.003 eV/Å, and found its force constants by perturbation theory, at 300 eV and Γ. They were interpolated to 4×4×4 wavevectors, with the long-ranged forces of the Born charges. A mode's diffusivity sums its couplings to the others by the heat flux, and we gave that sum's delta function a Gaussian's standard deviation of 0.42 meV, which is four spacings of the lower half of the modes. The modes have Bose–Einstein statistics, and the structure is frozen at every temperature. Anharmonicity, the long free paths of sound waves, any electrons' heat and a film's interfaces are left out.", "known_error": "It usually reads low, and it failed its check on changes. For about 35 chalcogenide glasses and films at room temperature, it gave a median of about 0.75 of the measured value, and 0.6 to 1.15 for eight in ten. Most bulk selenides read about 0.7, as did Ge₂Sb₂Te₅, the best-measured film, while one laboratory's films and two Te-rich glasses mostly read high. It followed the changes among bulk Ge–Ga–Se glasses, but among like tellurides it did worse than assuming none. Other temperatures are unchecked, and many such glasses soften or crystallise below 600 K.", "at_300_k_w_per_m_k": 0.122, "along_x_y_and_z_at_300_k_w_per_m_k": [0.0919, 0.161, 0.114], "by_temperature_w_per_m_k": {"100 K": 0.102, "150 K": 0.112, "200 K": 0.117, "250 K": 0.12, "300 K": 0.122, "400 K": 0.124, "500 K": 0.125, "600 K": 0.126}}, "dielectric_response": {"method": "Perturbation theory in r²SCAN+rVV10 by our DFT code, on one shifted k-point, with the ions' part from the harmonic modes at Γ. One soft mode can dominate that part in a cell.", "known_error": "These weren't checked against measurements, and defect levels in a quenched cell's gap can inflate them. In 99 chalcogenide cells the electronic constant was a median 6% above that of a method in VASP, and the static one 9%.", "electronic_dielectric_constant": 8.57, "static_dielectric_constant": 10.7, "mean_born_charges_e": {"Si": 1.19, "Te": -0.97}}, "run_times": ["r²SCAN+rVV10 relaxation, perturbation theory with a field and Allen–Feldman sums in our DFT code (100 atoms): 910 s on 16 vCPUs (AMD EPYC)."]}